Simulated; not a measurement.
{"formula": "Sn8Sb3", "space_group": "R-3m", "property": "relaxed structure and formation energy", "method": {"name": "r²SCAN+rVV10", "program": "dft"}, "notes": ["A learned potential took the relaxation's first steps, and DFT finished it. No distortion of lower symmetry was looked for, except any that an order of spins or orbitals brings, so the crystal may be unstable against one.", "The values with spin–orbit coupling rest on a further run, with no atom moved. All the others leave it out.", "The hull is built from a list of measured and predicted phases of these elements, in the same method. Most of those were relaxed by a learned potential and then loosely by DFT, which in a few left the potential's cell as it was.", "The states at the Fermi level are averaged over about 0.1 eV.", "A label such as Sn1 counts that element's sites, in the structure's order.", "The formation energy is relative to grey Sn and rhombohedral Sb.", "Our list of phases has no other structure of this formula, so none was compared."], "values": {"formation_energy_eV_per_atom": 0.041, "energy_above_hull_meV_per_atom": 49, "cohesive_energy_eV_per_atom": 3.24, "band_gap_eV": 0.0, "states_at_fermi_level_per_eV_per_atom": 0.47, "unenhanced_sommerfeld_coefficient_mJ_per_K2_per_mol_of_atoms": 1.11, "density_g_per_cm3": 6.99, "volume_Å3_per_atom": 28.39, "magnetic_order": "none", "formation_energy_with_spin_orbit_eV_per_atom": 0.043, "band_gap_with_spin_orbit_eV": 0.0, "states_at_fermi_level_with_spin_orbit_per_eV_per_atom": 0.48, "dimensions_of_bonding": 3, "is_polar": false, "nearest_neighbours_Å": {"Sn–Sn": 3.01, "Sn–Sb": 3.02}, "neighbours": {"Sn1": "3 Sb at 3.02 Å and 3 Sn at 3.09 Å", "Sn2": "6 Sn (3 at 3.01 and 3 at 3.08 Å) [octahedron]", "Sn3": "6 Sb (3 at 3.04 and 3 at 3.09 Å) [octahedron]", "Sn4": "6 Sn (3 at 3.01 and 3 at 3.09 Å) [octahedron]", "Sb1": "6 Sn at 3.04 Å [octahedron]", "Sb2": "6 Sn (3 at 3.02 and 3 at 3.09 Å) [octahedron]"}, "lowest_mixture_of_other_formulas": [{"formula": "SnSb", "space_group": "C2/m", "share_of_atoms": 0.545, "formation_energy_eV_per_atom": -0.014, "structure_is_by_analogy": true}, {"formula": "Sn", "share_of_atoms": 0.455}], "energy_above_that_mixture_meV_per_atom": 49}, "structure": {"cell": {"a": 4.294, "c": 58.667}, "sites": [["Sn", "6c", 0, 0, 0.0906], ["Sn", "6c", 0, 0, 0.1822], ["Sn", "6c", 0, 0, 0.3634], ["Sn", "6c", 0, 0, 0.4554], ["Sb", "3a", 0, 0, 0], ["Sb", "6c", 0, 0, 0.272]], "relaxed_in": "r²SCAN+rVV10", "before_relaxation": {"source": "a calculated one from the Alexandria database", "space_group": "R-3m", "cell": {"a": 4.34, "c": 59.817}, "sites": [["Sn", "6c", 0, 0, 0.0898], ["Sn", "6c", 0, 0, 0.1818], ["Sn", "6c", 0, 0, 0.363], ["Sn", "6c", 0, 0, 0.4553], ["Sb", "3a", 0, 0, 0], ["Sb", "6c", 0, 0, 0.2718]]}}, "notes_on_the_results": {"notes": ["The relaxed crystal is itself among the listed phases, one from Alexandria.", "No moments survive from a start with parallel spins."], "on_the_method": {"known_error": "On compounds with a large volume per atom in our tests, it missed measured formation enthalpies by 0.06 eV per atom and volumes by 1.7% on average. Its competing phases and elements may have used any of our builds. Put on one zero, their energies agreed within 0.13 meV per atom in nine of ten, but about one magnetic run in fifty ended in another state."}}, "run_times": {"relaxation_and_ground_state": ["The learned potential PET-MAD, first guess at the structure, which DFT may not use (11 atoms): 12 s on 4 vCPUs (AMD EPYC).", "r²SCAN+rVV10 single point, 2 runs (11 atoms): 7 s (128 k-points, light settings) and 20 s (49 k-points, spin-polarised) on 4 vCPUs (AMD EPYC).", "r²SCAN+rVV10 single point, 2 runs (11 atoms): 8 s (128 k-points, spin-polarised, light settings) and 9 s (361 k-points) on 16 vCPUs (AMD EPYC).", "r²SCAN+rVV10 relaxation (11 atoms, 169 k-points, 5 steps): 11 s on 16 vCPUs (AMD EPYC).", "r²SCAN+rVV10 single point with band energies (11 atoms, 196 k-points, bands at 88 k-points): 12 s on 16 vCPUs (AMD EPYC).", "r²SCAN+rVV10 single point with density of states (11 atoms, 100 k-points, 800-point k-mesh for the density of states): 11 s on 16 vCPUs (AMD EPYC).", "r²SCAN+rVV10+SOC single point with density of states (11 atoms, 100 k-points, 800-point k-mesh for the density of states): 29 s on 16 vCPUs (AMD EPYC).", "Together these used 24 vCPU-minutes."]}}